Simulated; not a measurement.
{"formula": "WAl12", "space_group": "Im-3", "property": "surface energy and work function", "of": {"face": "(2 1 1)", "terminations": ["2 Al, with Al at 0.22 Å beneath it as cut", "Al, with Al at 0.34 Å, Al at 0.71 Å and Al at 0.95 Å beneath it as cut"]}, "method": {"name": "r²SCAN on a slab", "program": "dft", "known_error": "In our r²SCAN tests, work functions were 0.2 eV too low on average and up to 0.7 (37 faces of 16 crystals), and five elements' mean surface energies within 21% of measurement; compounds' are untested."}, "notes": ["The surface stress is rough: in our test on one face of a metal, it went from 0.8 to 1.9 N/m with the mesh and the thickness.", "The cut breaks 40.2 Al–Al (2.77 to 2.90 Å) and 7.2 W–Al (2.71 Å) bonds per nm², for the two new faces together.", "The slab's two sides differ, so its energy and stress are their means, and any pair of numbers is in the order of the terminations.", "The slab is bare and stoichiometric. A learned potential (PET-OMat) chose its cut and starting positions, from which r²SCAN relaxed it, with its middle held. A reconstruction may have been missed, and no other thickness was tried.", "The values leave out spin–orbit coupling."], "caution": "Some of these results are doubtful; see the notes after them.", "values": {"mean_surface_energy_J_per_m2": 1.39, "work_function_eV": [4.17, 4.3], "mean_tensile_surface_stress_averaged_over_directions_N_per_m": 0.7, "outer_atoms_move_out_from_slab_middle_A": [{"Al": {"least": -0.16, "greatest": -0.01}}, {"Al": -0.19}]}, "structure": {"cell": {"a": 7.539}, "sites": [["W", "2a", 0, 0, 0], ["Al", "24g", 0, 0.1869, 0.3075]], "relaxed_in": "r²SCAN", "starting_structure": "a calculated one from the Materials Project", "slab": {"atoms": 52, "thickness_A": 12.3, "surface_cell": {"a": 6.53, "b": 10.66, "gamma": 90.0}}}, "ground_state": {"method": "r²SCAN", "program": "dft", "energy_above_hull_meV_per_atom": 17, "magnetic_order": "none"}, "notes_on_the_results": {"notes": ["Relaxing forms new Al–Al bonds of 2.71 Å in place of severed ones.", "It moves Al atoms by up to 1.4 Å, so the values are of a face that has rearranged, and may no longer end as it was cut.", "Another cut of this face gives 1.29 J/m²."]}, "run_times": {"this_property": ["The learned potential PET-OMat, screening and relaxations of candidate slabs, 4 runs: from 32 s (at most 112 atoms, 1 face) to 3.0 min (at most 112 atoms, 8 faces) on 16 vCPUs, summing to 6.1 min.", "r²SCAN relaxation in a fixed cell, 5 runs (cell with vacuum): from 24 s (26 atoms, 36 k-points, 5 steps) to 24 min (52 atoms, 24 k-points, 18 steps) on 16 vCPUs (AMD EPYC), summing to 28 min.", "r²SCAN single point, 8 runs: from 9 s (26 atoms, 81 k-points, cell with vacuum) to 58 s (52 atoms, 54 k-points, cell with vacuum) on 16 vCPUs, summing to 3.8 min.", "Together these used 10 vCPU-hours.", "These runs were for 5 cuts of its faces together."]}}